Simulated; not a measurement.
{"formula": "Hf4AuGa3", "space_group": "Pmm2", "property": "Mössbauer parameters", "of": {"nucleus": "197Au"}, "method": {"name": "r²SCAN", "program": "dft", "known_error": "Those of linear gold(I) were 11 to 38% too small, and those of square-planar gold(III) up to 1.9 mm/s off, most of all where the measured one is near zero."}, "notes": ["Spin–orbit coupling is left out, which can move the gradients at and beside Hf and Au. In our tests it moved some heavy elements' by next to nothing, and Bi's in Bi₂Se₃ by over half.", "The line was fitted to shifts from −1.47 to +2.45 mm/s, so one outside that range may be further off."], "structure": {"cell": {"a": 3.857, "b": 3.841, "c": 10.233}, "sites": [["Hf", "1a", 0, 0, 0], ["Hf", "1b", 0, 0.5, 0.281], ["Hf", "1c", 0.5, 0, 0.4872], ["Hf", "1d", 0.5, 0.5, 0.7863], ["Au", "1a", 0, 0, 0.7211], ["Ga", "1b", 0, 0.5, 0.5497], ["Ga", "1c", 0.5, 0, 0.2178], ["Ga", "1d", 0.5, 0.5, 0.0568]], "relaxed_in": "r²SCAN", "starting_structure": "a calculated one from the Alexandria database"}, "values": {"sites": {"Au": {"isomer_shift_mm_per_s": null, "quadrupole_splitting_mm_per_s": -1.37, "Vzz_1e21_V_per_m2": -12.9, "asymmetry": 0.03, "Vzz_axis": "along c (towards a neighbouring Hf)"}}}, "ground_state": {"method": "r²SCAN", "program": "dft", "energy_above_hull_meV_per_atom": 59, "magnetic_order": "none"}, "notes_on_the_results": {"notes": ["The parameters are for atoms at rest. Velocities are for the γ ray of 77.3 keV. The splitting has the sign of eQVzz, for the ground level's tabulated quadrupole moment Q of +547 mb (Stone, IAEA, INDC(NDS)-0833, 2021).", "At Au the isomer shift comes out as +6.41 mm/s.", "By Löwdin's projections in the DFT code, Au's d orbitals hold 9.40 electrons, and dxy + dx²−y² − (dxz + dyz)/2 − dz² is +0.02, with z along the axis of Vzz. These counts move charge from anions to cations, so they compare only between sites with like neighbours, and to about 0.03 electron. A positive imbalance makes Vzz more positive, but uneven p orbitals, which aren't counted, often outweigh it.", "The isomer shift is against a source in Pt, from the density at the nucleus by a straight line that is fitted to the measured shifts of 12 sites. It misses those by nearly a fifth of their range, so the shift isn't given as a value."]}, "run_times": {"this_property": ["r²SCAN single point with electric field gradients (8 atoms, 2,700 k-points): 74 s on 16 vCPUs (Intel Xeon).", "r²SCAN single point with electric field gradients on a coarser k-mesh as a check (8 atoms, 1,300 k-points): 83 s on 4 vCPUs (Intel Xeon).", "r²SCAN single point (8 atoms, 616 k-points): 89 s on 4 vCPUs (AMD EPYC).", "Together these used 31 vCPU-minutes."]}}